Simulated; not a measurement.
{"title": "On GaF₃(01-12) at its fivefold site, one Ga atom takes 2 N₂H₄", "sort": "ligand addition", "process": "A model of a step in thermal atomic layer etching. Materials and reagents are varied systematically, so this pair needn't be a known or workable etch.", "surface": "GaF₃(01-12) at its fivefold site. The reacting atom is one of the top Ga atoms, chosen for its low coordination. It starts with 5 F as neighbours, of which no F is terminal.", "notation": "Each energy is that of its equation's right side less the left, so it's negative where energy is released. What isn't in square brackets is a gas.", "series": [{"series": "On fluorides and fluorinated surfaces, a metal atom takes 2 N₂H₄", "what_changes": "the surface", "here": "GaF₃(01-12) at its fivefold site"}, {"series": "On GaF₃(01-12) at its fivefold site, one Ga atom takes 2 of a neutral base", "what_changes": "the ligand", "here": "N₂H₄"}, {"series": "On GaF₃(01-12) at its fivefold site, one Ga atom takes one N₂H₄ after another", "what_changes": "their number", "here": 2}], "method": {"slab": "The slab was cut from the crystal, at r²SCAN+rVV10's lattice, as a stoichiometric and nonpolar one whose ending the learned potential PET-MAD chose. Both its sides were relaxed in r²SCAN+rVV10 before its lowest atoms were held. For this record DFT relaxed all but the 56 held atoms of the slab's 192 (Ga₄₈F₁₄₄), in a periodic cell of 14.21 by 14.21 Å at 86° (2.01 nm²) that is 30 Å high.", "dft": "Plane-wave PAW DFT in our DFT code, with a cutoff of 570 eV (around which the plane waves fade out), the Γ point alone, Gaussian smearing of 0.02 eV and a dipole correction. Each gas is one molecule in a box, at the same cutoff. Structures were converged on r²SCAN+rVV10's own forces, to 0.03 eV/Å unless a doubt says otherwise, by our optimiser, in which a learned potential only chooses the next point. Each energy is then a single point with a search for lower electronic states, magnetic ones included. The values in HSE06-D3(BJ), rev-vdW-DF2, RPBE and ωB97M-V are such single points on r²SCAN+rVV10's structures, and not those methods' own minima or saddles. RPBE has no dispersion term, so can put a state that dispersion binds, as it does a large adsorbed molecule, far too high.", "search": "Each changed surface was searched with the potential PET-MAD-S 1.6, learned from r²SCAN without spin, with D3(BJ) added, in 144 to 816 relaxations from random starts, short hot dynamics, ligands placed anew and hops of anions. Only forms in which every ligand is whole and bonded to the reacting atom, and no other metal atom has moved by over 1.6 Å, were counted. Those counts include a deeper search, from new starts and with more moves of anions, for the surface with 2 N₂H₄ on its Ga atom and the surface without its Ga atom and 3 F. The vacancy was also searched without the limit on moves. More starts were then made from these states' forms and their relatives' (with other ligands, or more or fewer, on this slab or a like one), and most were first relaxed and ranked with a second learned potential. Such a start led DFT to the given form of [the surface without its Ga atom and 3 F, with its other metal atoms free to change sites]. This record's counts and times leave out that ranking, and the starts that weren't kept. Molecules' shapes and spins were searched with the learned potential OrbMol-v2. DFT relaxed the lowest one or few of each, and its own lowest is given. A lower form may exist.", "crystal": "The bulk crystal is GaF₃ in the space group R-3c, relaxed in r²SCAN+rVV10, with a 5×5×5 mesh of k-points."}, "known_errors": ["This sort of step hasn't been checked against measurements on surfaces.", "A search with twice the effort and another seed led DFT to a form of one of the changed surfaces over 0.1 eV lower in 11 of 46 repeated cases (by up to 1.33 eV). Those repeats were made without any deeper search. On halides, slabs with 1.5 to 2.1 times the atoms changed 12 cases' energies by 0.076 eV on average (2.1% of their mean size), and by at most 0.22. VASP, on the same structures and where it found the same total moments, changed 26 cases' energies by 0.035 eV on average (1.3% of their mean size), and by at most 0.18. A finer k-mesh changed 24 cases' energies by 0.007 eV on average (0.2% of their mean size), and by at most 0.08.", "With two or more ligands on the atom, one search alone can miss a far lower form. ", "Molecules and crystals passed our check of the changes between like cases, against measured or tabulated enthalpies, which include the vibrations that these energies lack. r²SCAN+rVV10's mean errors, with their shares of the enthalpies' mean size, were 0.17 eV (5%) for 19 sublimations of halides, 0.10 eV (9%) for 13 gaseous dimers and adducts, 0.31 eV (33%) for 9 gas reactions that each exchange two to four F for Cl (half of it from InF₃ alone) and 0.33 eV (35%) for 4 reactions that form gaseous acetylacetonates. In the first two groups its values mostly lie above the enthalpies. On r²SCAN+rVV10's structures the four shares were 4, 8, 50 and 52% in HSE06-D3(BJ); 11, 10, 39 and 46% in rev-vdW-DF2; 43, 42, 41 and 53% in RPBE; 4, 5, 35 and 24% in ωB97M-V.", "Energies are electronic ones, extrapolated to no smearing, with no zero-point, thermal or entropy terms and no spin–orbit coupling. They hold for this slab and coverage, and the slab's size wasn't varied for this case.", "These are differences between minima. No barrier was calculated, nor any decomposition of the ligands, and each gas is the one written molecule, though some would condense or form larger ones."], "values": [{"quantity": "energy to take up the last ligand", "definition": "[the surface with 1 N₂H₄ on its Ga atom] + N₂H₄ → [the surface with 2 N₂H₄ on its Ga atom]", "eV": {"r²SCAN+rVV10": -1.71, "HSE06-D3(BJ)": -1.3, "rev-vdW-DF2": -1.41, "RPBE": 0.0, "ωB97M-V": -1.58}, "agreement": "The 4 methods with dispersion agree on the sign, and span 0.41 eV, or 24% of r²SCAN+rVV10's value."}, {"quantity": "energy for the atom to leave with its ligands", "definition": "[the surface with 2 N₂H₄ on its Ga atom] → [the surface without its Ga atom and 3 F] + GaF₃(N₂H₄)₂", "eV": {"r²SCAN+rVV10": 6.15, "HSE06-D3(BJ)": 5.33, "rev-vdW-DF2": 4.97, "RPBE": 1.95, "ωB97M-V": 5.9}, "agreement": "The 4 methods with dispersion agree on the sign, and span 1.18 eV, or 19% of r²SCAN+rVV10's value. RPBE, without dispersion, has the same sign as r²SCAN+rVV10."}, {"quantity": "energy for the atom to leave as its plain halide", "definition": "[the starting surface] → [the surface without its Ga atom and 3 F] + GaF₃", "eV": {"r²SCAN+rVV10": 4.76, "HSE06-D3(BJ)": 4.23, "rev-vdW-DF2": 3.73, "RPBE": 2.28, "ωB97M-V": 4.55}, "agreement": "The 4 methods with dispersion agree on the sign, and span 1.03 eV, or 22% of r²SCAN+rVV10's value. RPBE, without dispersion, has the same sign as r²SCAN+rVV10."}, {"quantity": "energy of the whole removal from this site", "definition": "[the starting surface] + 2 N₂H₄ → [the surface without its Ga atom and 3 F] + GaF₃(N₂H₄)₂", "eV": {"r²SCAN+rVV10": 1.8, "HSE06-D3(BJ)": 1.59, "rev-vdW-DF2": 1.17, "RPBE": 0.36, "ωB97M-V": 1.81}, "agreement": "The 4 methods with dispersion agree on the sign, and span 0.64 eV, or 36% of r²SCAN+rVV10's value. RPBE, without dispersion, has the same sign as r²SCAN+rVV10."}, {"quantity": "energy of the vacancy's healing", "definition": "[the surface without its Ga atom and 3 F] → [the surface without its Ga atom and 3 F, with its other metal atoms free to change sites]", "eV": {"r²SCAN+rVV10": -1.06, "HSE06-D3(BJ)": -1.05, "rev-vdW-DF2": -1.06, "RPBE": -1.36, "ωB97M-V": -1.1}, "agreement": "The 4 methods with dispersion agree on the sign, and span 0.05 eV, or 5% of r²SCAN+rVV10's value. RPBE, without dispersion, has the same sign as r²SCAN+rVV10."}, {"quantity": "energy of the whole removal from the bulk crystal", "definition": "[one Ga atom's share of the bulk crystal] + 2 N₂H₄ → GaF₃(N₂H₄)₂", "eV": {"r²SCAN+rVV10": -0.03, "HSE06-D3(BJ)": -0.11, "rev-vdW-DF2": -0.35, "RPBE": -0.78, "ωB97M-V": 0.02}, "agreement": "The 4 methods with dispersion lie on both sides of zero, and span 0.37 eV."}], "notes": ["In the search for the surface with 2 N₂H₄ on its Ga atom, the learned potential met a form 2.51 eV below its own lowest, in which a ligand was no longer bonded to the reacting atom, and which DFT didn't calculate. That form was passed over, so the state may be metastable.", "With 2 N₂H₄, 1 of the surface's own F has gone to a new site, and that state's energy includes this, on which the methods can differ much.", "The energies of leaving and removal are to the vacancy at the atom's own site. Adding the energy of healing gives them once its neighbours have moved."], "states": {"about": "All of these are r²SCAN+rVV10's, unless a key names another method. An atom's number is its place in the cell, and a bonded neighbour is any atom within about 1.3 times the sum of the covalent radii. A slab's gap and edges are those of the whole thin slab at its k-points, surface states and underside included, so they aren't the material's own. Where a molecule has no bound empty level, its LUMO is a state of its box. The dipole is the whole cell's, and is positive where its positive end is on top. Numbers differ from state to state. Positions are those of the reacting atom, its ligands and their bonded neighbours, or of the atoms around a vacancy, with the vacuum along +z.", "each": [{"state": "the starting surface", "formula": "Ga₄₈F₁₄₄", "bonded_neighbours_Å": {"Ga44": "F173 1.83, F96 1.84, F172 1.84, F171 1.85, F175 1.85"}, "bonds_that_tie_it_to_the_surface_Å": {"Ga44": [1.83, 1.84, 1.84, 1.85, 1.85]}, "bader_charges_e": {"Ga44": 2.23}, "gap_eV": {"r²SCAN+rVV10": 4.49, "HSE06-D3(BJ)": 6.03}, "band_edges_from_the_vacuum_eV": {"r²SCAN+rVV10": {"highest_filled": -10.25, "lowest_empty": -5.76}, "HSE06-D3(BJ)": {"highest_filled": -11.43, "lowest_empty": -5.4}}, "dipole_e_Å": 0.0, "positions_Å": "Ga44 1.17 7.77 14.68; F96 -0.48 7.32 15.37; F171 2.97 8.10 14.45; F172 1.01 9.45 15.44; F173 0.60 8.18 12.99; F175 1.55 5.98 14.48"}, {"state": "the surface with 1 N₂H₄ on its Ga atom", "formula": "Ga₄₈N₂H₄F₁₄₄", "other_starts_relaxed_by_dft_lie_higher_by_eV": [0.0, 0.23], "bonded_neighbours_Å": {"Ga44": "F96 1.90, F172 1.90, F171 1.91, F175 1.92, F173 1.93, N193 2.00"}, "bonds_that_tie_it_to_the_surface_Å": {"Ga44": [1.9, 1.9, 1.91, 1.92, 1.93]}, "ligands'_bonds_to_metal_atoms_Å": ["N₂H₄: N193–Ga44 2.00"], "rise_from_its_starting_place_Å": 0.24, "bader_charges_e": {"Ga44": 2.14, "N193": -0.86, "sum over the ligands": 0.23}, "gap_eV": {"r²SCAN+rVV10": 2.19, "HSE06-D3(BJ)": 3.38}, "dipole_e_Å": 0.42}, {"state": "the surface with 2 N₂H₄ on its Ga atom", "formula": "Ga₄₈N₄H₈F₁₄₄", "other_starts_relaxed_by_dft_lie_higher_by_eV": [1.68, 1.72, 1.76, 1.81], "bonded_neighbours_Å": {"Ga44": "F171 1.88, F172 1.88, F173 1.92, F175 1.93, N193 2.04, N199 2.06"}, "bonds_that_tie_it_to_the_surface_Å": {"Ga44": [1.88, 1.88, 1.92, 1.93]}, "ligands'_bonds_to_metal_atoms_Å": ["N₂H₄: N193–Ga44 2.04", "N₂H₄: N199–Ga44 2.06, N200–Ga15 1.98"], "rise_from_its_starting_place_Å": 0.29, "bader_charges_e": {"Ga44": 2.1, "N193": -0.86, "N199": -0.81, "sum over the ligands": 0.48}, "gap_eV": {"r²SCAN+rVV10": 3.76, "HSE06-D3(BJ)": 5.0}, "band_edges_from_the_vacuum_eV": {"r²SCAN+rVV10": {"highest_filled": -8.27, "lowest_empty": -4.51}, "HSE06-D3(BJ)": {"highest_filled": -9.13, "lowest_empty": -4.14}}, "dipole_e_Å": 1.41, "positions_Å": "Ga15 -2.89 7.92 14.85; Ga44 1.39 7.74 14.97; F171 3.12 8.16 14.38; F172 0.96 9.53 15.38; F173 0.71 8.02 13.20; F175 1.59 5.89 14.46; N193 2.09 7.46 16.87; N194 1.21 8.10 17.83; H195 2.06 6.46 17.06; H196 3.07 7.79 16.96; H197 1.62 8.00 18.75; H198 1.22 9.10 17.62; N199 -0.41 7.08 15.74; N200 -1.47 7.93 16.24; H201 -0.81 6.45 15.04; H202 -0.11 6.44 16.49; H203 -1.79 7.57 17.13; H204 -1.15 8.91 16.37"}, {"state": "N₂H₄", "formula": "N₂H₄", "other_starts_relaxed_by_dft_lie_higher_by_eV": [0.12], "bader_charges_e": {"N1": -0.69}}, {"state": "the surface without its Ga atom and 3 F", "formula": "Ga₄₇F₁₄₁", "other_starts_relaxed_by_dft_lie_higher_by_eV": [0.08, 0.1, 0.12, 0.19], "bonded_neighbours_Å": {"F170": "Ga40 1.77", "F172": "Ga44 1.72", "F95": "Ga15 1.73", "Ga47": "F180 1.72, F158 1.84, F173 1.89, F166 1.92, F76 1.93", "Ga44": "F172 1.72, F168 1.85, F169 1.89, F98 1.91, F171 1.92", "Ga45": "F179 1.72, F140 1.83, F127 1.86, F148 1.94, F167 1.97", "Ga31": "F174 1.86, F138 1.87, F141 1.90, F139 1.91, F137 1.92, F140 1.94"}, "gap_eV": {"r²SCAN+rVV10": 4.33, "HSE06-D3(BJ)": 5.87}, "dipole_e_Å": 0.64, "positions_Å": "Ga31 8.52 7.81 14.83; Ga44 1.09 4.17 14.93; Ga45 5.00 7.67 15.12; Ga47 1.45 11.27 14.92; F95 12.64 7.85 16.36; F170 0.66 8.26 12.97; F172 1.39 5.84 15.25"}, {"state": "GaF₃(N₂H₄)₂", "formula": "GaN₄H₈F₃", "bonded_neighbours_Å": {"Ga1": "F3 1.80, F2 1.80, F4 1.81, N11 2.07, N5 2.07"}, "bader_charges_e": {"Ga1": 2.04, "F2": -0.78, "F3": -0.78, "F4": -0.78, "N5": -0.76, "N11": -0.76}, "homo_lumo_gap_eV": {"r²SCAN+rVV10": 5.61, "HSE06-D3(BJ)": 6.28}, "positions_Å": "Ga1 7.78 8.98 7.68; F2 8.46 8.69 6.04; F3 6.03 9.20 8.02; F4 8.94 9.05 9.07; N5 8.07 11.01 7.39; N6 9.47 11.33 7.12; H7 7.79 11.55 8.20; H8 7.53 11.37 6.62; H9 9.96 10.91 7.91; H10 9.71 10.72 6.35; N11 7.55 6.95 8.02; N12 7.04 6.68 9.37; H13 8.42 6.45 7.93; H14 6.90 6.52 7.37; H15 6.20 7.26 9.42; H16 7.70 7.16 9.97"}, {"state": "GaF₃", "formula": "GaF₃", "bonded_neighbours_Å": {"Ga1": "F4 1.72, F2 1.72, F3 1.72"}, "bader_charges_e": {"Ga1": 2.07, "F4": -0.69}}, {"state": "the surface without its Ga atom and 3 F, with its other metal atoms free to change sites", "formula": "Ga₄₇F₁₄₁", "other_starts_relaxed_by_dft_lie_higher_by_eV": [0.74, 0.94, 0.95, 1.15, 1.26], "bonded_neighbours_Å": {"F172": "Ga45 1.95, Ga44 1.96", "Ga45": "F95 1.85, F170 1.86, F169 1.90, F172 1.95, F97 1.98, F96 1.99", "F169": "Ga45 1.90, Ga47 1.97", "F170": "Ga45 1.86, Ga40 1.89", "F95": "Ga45 1.85, Ga15 1.92", "Ga15": "F174 1.71, F179 1.89, F99 1.90, F177 1.91, F95 1.92", "Ga31": "F139 1.72, F138 1.84, F137 1.90, F166 1.91, F127 2.01", "Ga16": "F102 1.85, F101 1.87, F100 1.89, F177 1.90, F99 1.91, F98 1.93"}, "gap_eV": {"r²SCAN+rVV10": 4.44, "HSE06-D3(BJ)": 5.98}, "dipole_e_Å": 0.3}]}, "run_times": ["r²SCAN+rVV10 relaxation in our DFT code, with the learned potential PET-MAD choosing the steps, 20 runs (188 to 204 atoms): 59 to 814 s each on 16 vCPUs (AMD EPYC, AMD EPYC 9755, Intel Xeon).", "r²SCAN+rVV10 single point in our DFT code, with a search for lower electronic states, 20 runs (188 to 204 atoms): 98 to 660 s each on 16 vCPUs (AMD EPYC, AMD EPYC 9755, Intel Xeon, Intel Xeon 6975P-C, Intel Xeon Platinum 8488C).", "search for low forms with the learned potential PET-MAD and D3(BJ), 7 runs (188 to 204 atoms): 2,144 to 10,869 s each on 16 vCPUs (AMD EPYC, Intel Xeon).", "search for low forms with the learned potential PET-MAD and D3(BJ) (192 atoms): 2,441 s on 32 vCPUs (Intel Xeon).", "rev-vdW-DF2 single point in our DFT code, with a search for lower electronic states, 5 runs (188 to 204 atoms): 71 to 220 s each on 16 vCPUs (AMD EPYC, AMD EPYC 9755, Intel Xeon).", "RPBE single point in our DFT code, with a search for lower electronic states, 5 runs (188 to 204 atoms): 50 to 176 s each on 16 vCPUs (AMD EPYC, AMD EPYC 9755, Intel Xeon).", "HSE06-D3(BJ) single point in our DFT code, with a search for lower electronic states, 2 runs (188 to 192 atoms): 20 to 21 s each on one H200.", "ωB97M-V single point in our DFT code, with a search for lower electronic states (192 atoms): 58 s on one H200.", "HSE06-D3(BJ) single point in our DFT code, with a search for lower electronic states, 3 runs (188 to 204 atoms): 21 to 24 s each on one H100.", "ωB97M-V single point in our DFT code, with a search for lower electronic states, 4 runs (188 to 204 atoms): 59 to 77 s each on one H100.", "search for a molecule's low forms with the learned potential OrbMol-v2, 3 runs (4 to 16 atoms): 16 to 63 s each on 8 vCPUs (AMD EPYC).", "r²SCAN+rVV10 relaxation of a molecule in our DFT code, with the learned potential OrbMol-v2 choosing the steps, 4 runs (4 to 16 atoms): 16 to 36 s each on 16 vCPUs (AMD EPYC, Intel Xeon).", "r²SCAN+rVV10 single point of a molecule in our DFT code, with a search for lower electronic states, 4 runs (4 to 16 atoms): 27 to 44 s each on 8 vCPUs (AMD EPYC).", "rev-vdW-DF2 single point of a molecule in our DFT code, with a search for lower electronic states, 3 runs (4 to 16 atoms): 20 to 45 s each on 8 vCPUs (AMD EPYC, Intel Xeon).", "RPBE single point of a molecule in our DFT code, with a search for lower electronic states, 3 runs (4 to 16 atoms): 10 to 27 s each on 8 vCPUs (AMD EPYC, Intel Xeon).", "HSE06-D3(BJ) single point of a molecule in our DFT code, with a search for lower electronic states, 2 runs (4 to 6 atoms): 21 to 23 s each on 8 vCPUs (AMD EPYC).", "ωB97M-V single point of a molecule in our DFT code, with a search for lower electronic states, 2 runs (4 to 6 atoms): 61 to 74 s each on 8 vCPUs (AMD EPYC).", "HSE06-D3(BJ) single point of a molecule in our DFT code, with a search for lower electronic states (16 atoms): 37 s on 16 vCPUs (AMD EPYC).", "ωB97M-V single point of a molecule in our DFT code, with a search for lower electronic states (16 atoms): 118 s on 16 vCPUs (Intel Xeon).", "r²SCAN+rVV10 single point of the bulk crystal in our DFT code, with a search for lower electronic states (8 atoms): 5 s on 16 vCPUs (AMD EPYC).", "rev-vdW-DF2 single point of the bulk crystal in our DFT code, with a search for lower electronic states (8 atoms): 5 s on 16 vCPUs (AMD EPYC).", "RPBE single point of the bulk crystal in our DFT code, with a search for lower electronic states (8 atoms): 4 s on 16 vCPUs (AMD EPYC).", "HSE06-D3(BJ) single point of the bulk crystal in our DFT code, with a search for lower electronic states (8 atoms): 56 s on 16 vCPUs (AMD EPYC).", "ωB97M-V single point of the bulk crystal in our DFT code, with a search for lower electronic states (8 atoms): 18 s on one H200."]}